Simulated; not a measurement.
{"formula": "BaMo3O10", "space_group": "P2_1/c", "property": "point defect", "of": {"defect": "N on O's site", "site": ["O", "4e", 0.3663, 0.1205, 0.1149]}, "method": {"name": "HSE06 supercell at one k-point, with the atoms held where r²SCAN left them after a search in PBEsol, and corrected for its size", "program": "VASP 6.6.1, with our DFT code for the band gap and the permittivities, and pydefect 0.10.1 for the correction"}, "notes": ["Only the nearest neighbours are listed, so longer bonds may be left out.", "In such a compound of Mo, HSE06's gap may be too wide as well as too narrow, and the levels' depths err with it.", "The remaining notes are on the crystal's structure and ground state.", "The gap in r²SCAN is typically 20 to 30% too narrow, by our tests."], "caution": "Some of these results are doubtful; see the notes after them.", "values": {"host_band_gap_eV": 3.76, "stable_charges": null, "transition_levels": [{"charges": "+3/+2", "above_valence_band_eV": 1.97, "below_conduction_band_eV": 1.8}, {"charges": "+2/-1", "above_valence_band_eV": null, "below_conduction_band_eV": null}]}, "structure": {"cell": {"a": 7.064, "b": 7.571, "c": 15.137, "beta": 106.35}, "sites": [["Ba", "4e", 0.1779, 0.1278, 0.3165], ["Mo", "4e", 0.2818, 0.137, 0.6002], ["Mo", "4e", 0.3296, 0.6473, 0.6348], ["Mo", "4e", 0.3479, 0.6276, 0.4148], ["O", "4e", 0.1069, 0.1468, 0.6607], ["O", "4e", 0.111, 0.6113, 0.6617], ["O", "4e", 0.1466, 0.1297, 0.4877], ["O", "4e", 0.189, 0.6152, 0.3066], ["O", "4e", 0.1961, 0.6359, 0.4909], ["O", "4e", 0.3439, 0.6128, 0.1195], ["O", "4e", 0.3663, 0.1205, 0.1149], ["O", "4e", 0.4332, 0.6394, 0.9157], ["O", "4e", 0.4318, 0.1128, 0.929], ["O", "4e", 0.4954, 0.135, 0.7577]], "relaxed_in": "r²SCAN", "starting_structure": "a calculated one from the Alexandria database"}, "ground_state": {"method": "r²SCAN", "program": "our DFT code", "energy_above_hull_meV_per_atom": 6, "magnetic_order": "none"}, "notes_on_the_results": {"notes": ["Charges from +3 to −1 were calculated, in a supercell of 112 atoms whose images lie 10.4 Å apart. There, at one mean-value k-point, away from Γ, VASP relaxed 18 defect structures with PBEsol, and then, with r²SCAN, the best at each charge that the defect held. A relaxation stops, often at its first step in the second functional, once it is predicted to gain under 4 meV more in the first or 8 meV in the second, and that gain is counted. One that runs out of steps may have up to 50 meV left. The size correction (after Kumagai and Oba) uses a static permittivity of 10 to 39 by axis. Of three sites it is on the one that is lowest at a charge of −1, by 0.29 and 0.66 eV in PBEsol. Its other charges were started only there, and on another site its levels may differ. Of the ten sites that O has, only three were calculated.", "VASP then ran HSE06 on five of the defect's structures and on the perfect cell, with the atoms held. Those are the states that were stable in r²SCAN or might become so, and the hybrid hasn't tested any other charge. The valence-band top is the perfect cell's highest level, moved by r²SCAN's step from its k-point to the true top, and the gap of 3.8 eV is HSE06's by our DFT code.", "The study in r²SCAN has these doubts. The closed shell at a charge of +1 came out unstable beside a stable open one, from whose structure it wasn't started. So a lower form or spin of it may have been missed, and its energy and levels aren't settled. That charge may be the lowest in mid-gap, so the energy there isn't settled. The hybrid ran only on its structures, so a level beside a charge of +1 isn't settled here either.", "As the Fermi level rises through the gap, the defect's charge seems to go from +3 to +2, then −1. (+3/+2) lies 1.97 eV above the valence-band top and 1.80 eV below the conduction-band bottom. (+2/−1) isn't settled, and came out 2.14 eV above the valence-band top and 1.62 eV below the conduction-band bottom. It takes more than one electron at once (negative U), and there the charge +1 lies 0.18 eV higher and 0 lies 0.27 eV higher.", "Counting from the valence-band top, the study from r²SCAN's energies, in the same gap, has (+3/+2) at 1.88 eV; (+2/−1) at 2.03 eV. Not all of that study's levels are settled.", "At a charge of −1, it has 3 Mo at 1.90 to 2.20 Å, where O had 3 Mo at 1.92 to 2.19 Å. At a charge of +2, with one unpaired electron and 76% of the atoms' spin on one N and one O, it has 1 O at 1.35 Å and 2 Mo at 2.03 to 2.21 Å, where O had 3 Mo at 1.92 to 2.19 Å (of which 1 Mo is now 2.69 Å away), and lies 0.5 Å off the site, and one O atom has moved 1.2 Å towards the defect's site. At a charge of +3, it has 1 O at 1.24 Å and 1 Mo at 2.09 Å, where O had 3 Mo at 1.92 to 2.19 Å (of which 2 Mo are now 2.37 to 2.86 Å away), and lies 0.7 Å off the site, and one O atom has moved 1.3 Å towards the defect's site.", "At a charge of +3, HSE06 leaves a force of 2.7 eV/Å, net of any in the perfect cell, on an atom, so that state might gain up to some tenths of an eV by relaxing."], "on_the_method": {"known_error": "Only two deep acceptors' levels were checked, which were 0.06 and 0.13 eV deeper than measured."}}, "run_times": {"this_property": ["Our DFT code, r²SCAN single point (56 atoms, 18 k-points): 12 s on 16 vCPUs (AMD EPYC).", "Our DFT code, HSE06 single point with band energies (56 atoms, 18 k-points, bands at 2 k-points): 11 min on 32 vCPUs (AMD EPYC).", "Our DFT code, r²SCAN single point with band energies (56 atoms, 24 k-points, bands at 4 k-points): 20 s on 16 vCPUs (AMD EPYC).", "Our DFT code, r²SCAN DFPT Γ-point phonons, permittivity and Born charges with their ground state (56 atoms, 24 k-points, further k-points of its own for the field's response): 6.3 min on 16 vCPUs (AMD EPYC).", "pydefect, finite-size charge corrections, 24 runs: 2 to 4 s each on 4 vCPUs (AMD EPYC), summing to 79 s.", "Its runs, timed or not, include those on the perfect crystal, and the semilocal search for the defect's structures."]}}